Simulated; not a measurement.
{"formula": "Ba3SrAu", "space_group": "Cm", "property": "electric field gradients and quadrupole couplings", "method": {"name": "r²SCAN", "program": "dft", "known_error": "In our tests on 74 crystals, none a known magnet or with a U, 83 quadrupole couplings lay typically 10% from the measured ones, but small ones can be far off, and in four salts with nearly degenerate d orbitals Fe's Mössbauer splittings were mostly 1.6 to 3 times too large."}, "notes": ["Spin–orbit coupling is left out, which can move the gradients at and beside Au. In our tests it moved some heavy elements' by next to nothing, and Bi's in Bi₂Se₃ by over half.", "The gradients are those of the magnetic state, whose order, uneven filling of the orbitals or slight distortion can give a site a gradient or an asymmetry that the structure's symmetry forbids.", "The remaining notes are on the crystal's structure and ground state.", "r²SCAN can give a metal moments that are too large, or that the real one lacks, and can choose the wrong order."], "caution": "Some of these results are doubtful; see the notes after them.", "structure": {"cell": {"a": 15.072, "b": 4.393, "c": 16.255, "beta": 108.48}, "sites": [["Ba", "2a", 0, 0, 0], ["Ba", "2a", 0.0112, 0, 0.5967], ["Ba", "2a", 0.2207, 0, 0.4906], ["Ba", "2a", 0.3492, 0, 0.7487], ["Ba", "2a", 0.6434, 0, 0.2335], ["Ba", "2a", 0.6575, 0, 0.8412], ["Sr", "2a", 0.3118, 0, 0.0911], ["Sr", "2a", 0.4355, 0, 0.3412], ["Au", "2a", 0.6879, 0, 0.6416], ["Au", "2a", 0.9629, 0, 0.1974]], "relaxed_in": "r²SCAN", "starting_structure": "a calculated one from the Alexandria database"}, "values": {"sites": null}, "ground_state": {"method": "r²SCAN", "program": "dft", "energy_above_hull_meV_per_atom": 17, "magnetic_order": "ferromagnetic", "kind_of_order_is_decided_in_this_method": false}, "notes_on_the_results": {"notes": ["The gradients are for atoms at rest. Vzz is the tensor's principal value of largest size, in 10²¹ V/m², and η its asymmetry. C_Q is the size of eQVzz/h, for ¹⁹⁷Au, which has spin 3/2 and Q = +547 mb (Stone, IAEA, INDC(NDS)-0833, 2021). A site's number counts its element's sites in the structure's order. None is given as a value, since a gradient at Au didn't settle.", "The gradient at Au1 didn't settle, since its Vzz of about −7.58 changes by 2.26 on a coarser mesh of k-points.", "The gradient at Au2 didn't settle, since its Vzz of about −3.54 changes by 2.35 on a coarser mesh of k-points.", "Vzz at other sites: Ba1 +4.16 (with η = 0.91, so of unsure sign), Ba2 +6.74, Ba3 +2.15 (with η = 0.96, so of unsure sign), Ba4 +4.23, Ba5 −6.12 (with η = 0.99, so of unsure sign), Ba6 −5.78, Sr1 +3.02, Sr2 −1.48. Vzz at Ba1, Ba3, Ba6 and Sr2 is unsure, since it changes much with the k-points.", "At another element's site that isn't called unsure, a coarser mesh of k-points may change the gradient by up to a quarter, or by 0.04 × 10²¹ V/m² where it is small.", "The remaining notes are on the crystal's structure and ground state.", "The magnetic order is undecided, since a rougher run with opposed spins, which are slight within the atomic spheres, ended near or below parallel spins and wasn't followed up."]}, "run_times": {"this_property": ["r²SCAN single point with electric field gradients, with its SCF unconverged (10 atoms, 900 k-points, spin-polarised, 800 eV cutoff): 2.2 h on 16 vCPUs (AMD EPYC).", "r²SCAN single point with electric field gradients, 2 runs (10 atoms, spin-polarised, 800 eV cutoff): 26 min (441 k-points) and 1.7 h (900 k-points) on 32 vCPUs.", "Together these used 106 vCPU-hours."]}}